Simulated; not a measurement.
{"formula": "FeHfF6", "space_group": "Immm", "property": "phonon spectrum", "method": {"name": "harmonic phonons by finite displacements in r²SCAN+U", "program": "Our DFT code for the forces and phonopy 4.13 for the dynamical matrices, with our own scripts for the force constants, their interpolation and the sums", "known_error": "In our tests of r²SCAN, 11 of 136 crystals with a measured structure had an imaginary mode, and in 7 crystals whose lowest mode was at 20i to 73i cm⁻¹, VASP's lay within 9 cm⁻¹ of it. Those tests had phonopy's usual interpolation, and not this one, which hasn't been tested against measurement. It's least sure for the softest sound waves, which it can make too stiff or too soft, above all in layers, chains or molecules."}, "notes": ["The force constants are from frozen waves at 6 distinct wavevectors, on a superlattice that is at least 11 Å across.", "Its magnetic state has less symmetry than its space group, as has any distortion that comes with it, which can split modes, and where it makes two kinds of one named point, the softer is listed.", "The LO–TO splitting is from Born charges and ε∞ found by perturbation theory in our DFT code with PBEsol+U, on the crystal as relaxed in PBEsol+U, with a U of 3.5 eV on Fe, so the longitudinal modes and the highest frequency are less sure than the rest.", "The zone's boundary is listed only where a wave doubles the cell.", "A negative frequency is an imaginary one.", "Wavevectors q are in the reciprocal axes of the conventional cell.", "The values leave out spin–orbit coupling.", "The remaining notes are on the crystal's structure and ground state.", "In our tests on five chlorides and bromides, the gap in r²SCAN with a U was up to 1.5 eV too narrow. We have tested no fluoride, whose gap may be several eV too narrow.", "r²SCAN+U can choose the wrong magnetic order, or give one to a crystal that really has none.", "With a U, an order of the d orbitals can distort a crystal far more than it really does."], "caution": "Some of these results are doubtful; see the notes after them.", "structure": {"cell": {"a": 5.663, "b": 5.811, "c": 8.167}, "sites": [["Fe", "2a", 0, 0, 0], ["Hf", "2c", 0.5, 0.5, 0], ["F", "4i", 0, 0, 0.2558], ["F", "8n", 0.2501, 0.2562, 0]], "relaxed_in": "r²SCAN+U (U = 2.5 eV on Fe)", "starting_structure": "a calculated one from the Materials Cloud three-dimensional crystals database, as copied in the data set Massive Atomic Diversity"}, "values": {"has_imaginary_modes": true, "most_imaginary_frequency_cm-1": -186, "most_imaginary_at": "q = (1/2, 0, 1/2)", "highest_frequency_cm-1": 666, "optical_frequencies_at_gamma_cm-1": [-27, -26, -25, 122, 127, 136, 174, 177, 185, 232, 238, 242, 247, 250, 262, 310, 493, 504, 506, 513, 665], "frequencies_at_zone_boundary_cm-1": {"q = (1/2, 0, 1/2)": [-186, 82, 83, 94, 97, 98, 121, 138, 145, 180, 194, 202, 211, 215, 218, 225, 231, 236, 268, 478, 532, 537, 630, 652], "q = (0, 1/2, 1/2)": [-173, 74, 82, 88, 92, 97, 124, 132, 147, 182, 195, 203, 204, 207, 215, 233, 233, 238, 275, 478, 525, 536, 632, 656], "q = (0, 0, 1)": [-27, 41, 48, 79, 108, 119, 138, 141, 142, 153, 169, 174, 198, 198, 247, 253, 268, 275, 294, 493, 506, 507, 608, 644], "q = (1/2, 1/2, 0)": [-25, 42, 48, 74, 113, 129, 134, 145, 148, 168, 171, 172, 194, 198, 239, 264, 268, 301, 467, 493, 504, 507, 598, 636]}, "dispersion_cm-1": {"(ζ, 0, 0)": {"ζ = 0": [-27, -26, -25, 0, 0, 0, 126, 127, 136, 177, 185, 223, 232, 238, 242, 247, 256, 262, 310, 504, 506, 513, 616, 665], "ζ = 1/4*": [-78, 21, 29, 38, 54, 75, 123, 137, 138, 175, 181, 222, 226, 232, 234, 243, 254, 257, 268, 506, 510, 525, 622, 665], "ζ = 1/2*": [-150, 46, 71, 83, 96, 112, 116, 138, 152, 172, 184, 208, 214, 216, 222, 223, 234, 257, 274, 503, 508, 537, 630, 657], "ζ = 3/4*": [-84, 55, 67, 91, 104, 108, 132, 140, 147, 166, 169, 171, 204, 207, 230, 231, 261, 268, 288, 495, 508, 521, 620, 647], "ζ = 1": [-27, 41, 48, 79, 108, 119, 138, 141, 142, 153, 169, 174, 198, 198, 247, 253, 268, 275, 294, 493, 506, 507, 608, 644]}, "(0, ζ, 0)": {"ζ = 0": [-27, -26, -25, 0, 0, 0, 122, 128, 136, 175, 185, 224, 232, 238, 242, 247, 250, 270, 310, 493, 504, 513, 625, 665], "ζ = 1/4*": [-71, 24, 27, 39, 46, 75, 118, 135, 137, 177, 182, 224, 228, 229, 230, 230, 259, 266, 269, 505, 511, 513, 628, 666], "ζ = 1/2*": [-142, 49, 69, 75, 85, 114, 114, 134, 151, 175, 185, 207, 212, 218, 219, 219, 231, 270, 276, 506, 508, 526, 632, 660], "ζ = 3/4*": [-75, 44, 69, 88, 98, 114, 132, 137, 143, 152, 168, 190, 205, 205, 229, 232, 253, 276, 289, 504, 508, 509, 621, 649], "ζ = 1": [-27, 41, 48, 79, 108, 119, 138, 141, 142, 153, 169, 174, 198, 198, 247, 253, 268, 275, 294, 493, 506, 507, 608, 644]}, "(0, 0, ζ)": {"ζ = 0": [-27, -26, -25, 0, 0, 0, 122, 127, 136, 175, 177, 224, 232, 238, 242, 250, 258, 262, 310, 493, 506, 513, 619, 665], "ζ = 1/4*": [-27, 15, 16, 31, 34, 62, 122, 129, 137, 171, 177, 219, 227, 233, 243, 254, 255, 265, 296, 490, 503, 511, 621, 662], "ζ = 1/2*": [-27, 29, 30, 72, 78, 105, 125, 135, 138, 161, 176, 190, 217, 220, 245, 262, 262, 270, 270, 486, 500, 509, 620, 654], "ζ = 3/4*": [-27, 38, 42, 101, 103, 104, 133, 140, 141, 153, 169, 174, 205, 206, 246, 255, 267, 274, 283, 490, 503, 508, 613, 647], "ζ = 1": [-27, 41, 48, 79, 108, 119, 138, 141, 142, 153, 169, 174, 198, 198, 247, 253, 268, 275, 294, 493, 506, 507, 608, 644]}}, "density_of_states": {"bin_width_cm-1": 40, "percent_of_modes": [2, 9, 11, 12, 11, 17, 10, 3, 0, 0, 0, 0, 9, 3, 0, 5, 4], "percent_imaginary": 3.0}, "mean_frequency_cm-1": null, "zero_point_energy_meV_per_atom": null, "vibrational_entropy_J_per_K_mol_atoms": null, "isochoric_heat_capacity_J_per_K_mol_atoms": null}, "ground_state": {"method": "r²SCAN+U", "program": "our DFT code", "energy_above_hull_meV_per_atom": 17, "magnetic_order": "antiferromagnetic", "kind_of_order_is_decided_in_this_method": false}, "notes_on_the_results": {"notes": ["For the interpolation, each force constant, apart from the dipoles' part, which is summed by Ewald's method, is shared among its pair's periodic images, with weights that fall as the seventh power of their distance, and the shares are then adjusted to meet Born and Huang's conditions of rotational invariance and zero stress. That leaves the modes at the superlattice's own wavevectors as they were calculated.", "There are imaginary modes at 6 of the 6 wavevectors that were calculated. The lowest calculated mode is 186i cm⁻¹ at q = (1/2, 0, 1/2). It has 96% of its kinetic energy on F, and moves the atoms mostly along b. F moves furthest. So the crystal would distort at 0 K, unless zero-point motion prevents it. Heat can make such a structure stable, which harmonic phonons can't show.", "The optical frequencies at Γ are without the shift of the longitudinal modes, which takes none above the highest.", "The sums over the modes don't count as values, since they need every mode to be real. With every imaginary mode, which is 3.0% of all, taken as a real one of the same size, the sums over the zone give a mean frequency of 247 cm⁻¹, a zero-point energy of 45.9 meV per atom, and at 298 K an entropy of 29.4 and a heat capacity of 21.5 J/(K·mol of atoms). The lowest gap in the spectrum runs from 471 to 478 cm⁻¹.", "The forces are those of its calculated antiferromagnetic order at 0 K.", "Its d or f orbitals are ordered, and how its modes split depends on which of their states the search found.", "The dispersion's lines are in the reciprocal axes of the conventional cell, and run from Γ up to the wave that doubles the primitive cell. A point with * is interpolated, which is least sure for the lowest branches, and can make a real mode imaginary, or an imaginary one real. At ζ = 0 the longitudinal modes have their shift for that direction. The moments make some equivalent directions unlike. Each line is only one of those, and its indices don't say which.", "The remaining notes are on the crystal's structure and ground state.", "The crystal's relaxation began in space group Fm-3m with 8 atoms in the primitive cell, and didn't keep that symmetry."]}, "run_times": {"this_property": ["Our DFT code, r²SCAN+U single point, 69 runs (spin-polarised): from 15 s (16 atoms, 64 k-points) to 3.0 min (32 atoms, 32 k-points) on 16 vCPUs (AMD EPYC), summing to 1.7 h.", "Our DFT code, PBEsol+U single point, 4 runs (16 atoms, spin-polarised): from 9 s (24 k-points, light settings) to 14 s (32 k-points) on 4 vCPUs (AMD EPYC), summing to 48 s.", "Our DFT code, PBEsol+U search for the lowest filling of the orbitals, 2 runs (16 atoms, 15 k-points, spin-polarised, light settings): 5 s to 3.4 min each on 4 vCPUs (AMD EPYC).", "Our DFT code, PBEsol+U relaxation, 2 runs (16 atoms, spin-polarised): 12 s (32 k-points, 5 steps) and 19 s (160 k-points, 2 steps) on 16 vCPUs (AMD EPYC).", "Our DFT code, PBEsol+U single point with band energies, 2 runs (16 atoms, 160 k-points, spin-polarised): 18 s (bands at 19 k-points) and 22 s (bands at 80 k-points) on 16 vCPUs (AMD EPYC).", "Our DFT code, PBEsol+U DFPT permittivity and Born charges with their ground state (16 atoms, 32 k-points, spin-polarised): 69 s on 16 vCPUs (AMD EPYC).", "phonopy, phonon spectrum and thermal properties from given force constants (8 atoms): 4 s on 4 vCPUs (AMD EPYC).", "phonopy, phonon spectrum and thermal properties from given force constants (8 atoms): 24 s on 1 vCPU (Intel Xeon).", "phonopy, phonon density of states from given force constants (8 atoms): 10 s on 1 vCPU (Intel Xeon).", "phonopy, phonon dispersion from given force constants (8 atoms): 1 s on 1 vCPU (Intel Xeon).", "Together these used 29 vCPU-hours."]}}